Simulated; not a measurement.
{"material": "NbCrN on AlGaAs₂(001)", "family": "metallic compounds on III–V and II–VI semiconductors", "design": {"semiconductor": "AlGaAs2", "face": "(001)", "contact": "NbCrN"}, "name": "NbCrN on AlGaAs₂(001)", "semiconductor": "AlGaAs2", "semiconductor_face": "(001)", "contact": "NbCrN", "contact_structure": "relaxed from COD 1528599", "contact_space_group": "P4/nmm", "spin": "none, so any magnetic order is left out", "terminating_element": null, "segregated_element": null, "method": "Periodic cells of alternating semiconductor and contact, each with two interfaces and its own orientation of the contact, which takes the strain. The learned potential PET-MAD chose each cell's endings and arrangement. Our DFT code then relaxed all but the semiconductor's middle in r²SCAN (PAW, 480 eV). A barrier joins r²SCAN's Fermi level to the bulk's HSE06 band edges through the electrostatic potential in that middle, with spin–orbit coupling in the valence edge. It and the interface energy are means of the cell's two interfaces. The interface energy is against the bulk semiconductor and the strained contact, whose strain energy is the learned potential's, at the chemical potentials given, and against the pure element for any added atoms. A relaxation has settled once its forces are under 0.12 eV/Å and the next step promises under 0.03 eV, or once they are under 0.35 eV/Å and two steps have gained under 0.03 eV.", "check_against_measurements": {"summary": "This method failed its comparison with measurements on such contacts. Against 47 published barriers of cleanly laid contacts on III–V crystals, nearly all pure metals and two on an antimony-covered face, it was 0.30 eV off (root mean square), and 0.19 eV too low on average. The difference between two contacts on one crystal was 0.22 eV off, which is worse than the 0.17 eV of predicting none, though the difference between two semiconductors under one metal did beat that. These compounds, the ordered alloys and interface energies are unchecked. So these values are this method's, and aren't known to be a real contact's.", "properties": {}}, "notes": ["with one cell, the barrier is that of the arrangement found, and another search could give a different one", "arsenic's chemical potential is against its layers as r²SCAN relaxed them, which lie much further apart than in grey arsenic", "every interface is clean and at 0 K; the search lets the outer 3 to 4 Å of each crystal mix, which for a reactive metal can take up most or all of the contact, as that may be only 11 Å thick", "the search is short and can miss the lowest arrangement, and the barriers have no image lowering or band bending", "the k-mesh is shifted to leave out the zone's centre, so states at a band's very edge aren't sampled; a negative barrier means that the Fermi level lies in the band, and its size is rough", "VASP supplied the band edges' small steps from the k-mesh to the true extrema, and the spin–orbit shift", "AlGaAs₂ is an ordered crystal, which stands for the alloy with equal parts", "a parent compound's calculated gap is 0.2 to 0.4 eV too narrow, so this crystal's is probably narrower than the real alloy's"], "caution": "Some of these results are doubtful; see the notes after them.", "electron_barrier_eV": 0.77, "hole_barrier_eV": 0.97, "hse06_band_gap_eV": 1.74, "interface_energy_J_per_m2": 0.46, "values_are": "means over the cells", "cells_without_a_result": 0, "barrier_standard_error_eV": 0.14, "barrier_standard_error_is": "from the 0.14 eV by which such a contact's cells usually scatter", "chemical_potentials_against_the_elements_eV": {"Al": -0.71, "Ga": -0.71, "As": -0.36, "Nb": -0.89, "Cr": -0.89, "N": -0.89}, "cells": [{"contact_face": "(001)", "contact_strains_percent": [-0.5, -0.5], "area_angstrom2": 80.6, "formula": "Al22As46Cr36Ga20N54Nb52", "electron_barrier_eV": 0.77, "hole_barrier_eV": 0.97, "interface_energy_J_per_m2": 0.46, "k_mesh": [4, 4, 1], "largest_force_eV_per_angstrom": 0.108, "relaxation_settled": true, "thickest_mixed_layer_angstrom": 0.7, "contact_atoms": 142, "contact_atoms_over_3.6_angstrom_from_the_semiconductors": 99, "structure_from_the_learned_potential": {"lattice_angstrom": [[4.015, 8.029, 0.0], [-8.029, 4.015, 0.0], [3.377, 0.656, 45.09]], "species": ["Nb", "Nb", "Nb", "Nb", "Nb", "Nb", "Nb", "Nb", "Nb", "N", "N", "N", "N", "N", "N", "N", "N", "N", "N", "N", "N", "N", "N", "Al", "Nb", "N", "Nb", "N", "N", "Nb", "N", "Nb", "Nb", "Nb", "Nb", "Nb", "As", "As", "As", "As", "As", "As", "Al", "Al", "Al", "Al", "Al", "As", "As", "As", "As", "As", "Ga", "Ga", "Ga", "Ga", "Ga", "As", "As", "As", "As", "As", "Al", "Al", "Al", "Al", "Al", "As", "As", "As", "As", "As", "Ga", "Ga", "Ga", "Ga", "Ga", "As", "As", "As", "As", "As", "Al", "Al", "Al", "Al", "Al", "As", "As", "As", "As", "As", "Ga", "Ga", "Ga", "Ga", "Ga", "As", "As", "As", "As", "As", "Al", "Al", "Al", "Al", "Al", "As", "As", "As", "As", "As", "Ga", "Ga", "Ga", "Ga", "Ga", "As", "As", "As", "As", "As", "Nb", "Nb", "Nb", "Nb", "Nb", "Nb", "N", "N", "N", "N", "N", "N", "Nb", "N", "N", "Nb", "Al", "N", "N", "N", "N", "N", "N", "N", "N", "N", "N", "Nb", "Nb", "Nb", "Nb", "Nb", "Nb", "Nb", "Nb", "Nb", "Cr", "Cr", "Cr", "Cr", "Cr", "Cr", "Cr", "Cr", "Cr", "Cr", "Cr", "Cr", "Cr", "Cr", "Cr", "Cr", "Cr", "Cr", "Nb", "Nb", "Nb", "Nb", "Nb", "Nb", "Nb", "Nb", "Nb", "N", "N", "N", "N", "N", "N", "N", "N", "N", "N", "N", "N", "N", "N", "N", "N", "N", "N", "Nb", "Nb", "Nb", "Nb", "Nb", "Nb", "Nb", "Nb", "Nb", "Cr", "Cr", "Cr", "Cr", "Cr", "Cr", "Cr", "Cr", "Cr", "Cr", "Cr", "Cr", "Cr", "Cr", "Cr", "Cr", "Cr", "Cr"], "cartesian_positions_angstrom": [[2.0, 8.017, -16.58], [-4.698, 8.055, -16.534], [-0.657, 2.648, -16.548], [-0.687, 9.356, -16.545], [-1.976, 6.693, -16.519], [0.639, 5.395, -16.528], [-3.372, 10.728, -16.526], [-6.078, 5.347, -16.517], [-3.37, 4.013, -16.495], [-2.684, 2.006, -16.348], [-0.022, 0.663, -16.352], [-0.007, 7.381, -16.333], [1.325, 3.365, -16.281], [-4.033, 6.037, -16.258], [-2.688, 8.698, -16.276], [-5.378, 3.343, -16.269], [-1.346, 4.663, -16.267], [2.659, 6.019, -16.266], [2.018, 7.984, -14.399], [0.686, 5.443, -14.261], [-0.646, 2.608, -14.243], [-3.448, 10.705, -14.237], [-0.681, 9.365, -14.241], [2.649, 6.068, -14.23], [-4.038, 6.032, -14.201], [-1.938, 6.665, -14.203], [-2.671, 1.983, -14.198], [-6.126, 5.373, -14.18], [-4.72, 8.143, -14.126], [1.346, 3.366, -14.076], [-3.378, 4.009, -14.068], [-2.675, 8.625, -14.06], [-1.357, 4.674, -14.042], [-5.422, 3.442, -14.023], [0.044, 7.431, -13.552], [-0.079, 0.581, -13.5], [2.056, 6.846, -11.856], [-2.047, 1.174, -11.792], [-1.832, 8.081, -11.552], [-6.222, 3.96, -11.527], [1.238, 3.79, -11.362], [-1.236, 4.246, -11.344], [-2.01, 10.028, -10.077], [-6.142, 5.869, -9.992], [-1.895, 6.194, -9.992], [1.942, 5.674, -9.787], [-1.931, 2.388, -9.747], [-4.016, 6.024, -8.682], [-3.984, 9.947, -8.568], [-4.049, 2.103, -8.567], [-0.015, 6.09, -8.423], [0.028, 1.956, -8.404], [-3.992, 7.97, -7.134], [-4.038, 4.082, -7.132], [0.028, 8.122, -7.073], [-4.039, 11.956, -7.072], [0.004, 4.028, -7.028], [-6.025, 4.013, -5.678], [2.044, 4.012, -5.67], [2.009, 8.03, -5.648], [-2.039, 4.021, -5.673], [-2.002, 8.031, -5.681], [-2.007, 10.037, -4.256], [-6.022, 6.022, -4.256], [2.007, 6.022, -4.256], [-2.007, 2.007, -4.256], [-2.007, 6.022, -4.256], [0.0, 10.037, -2.844], [-4.015, 6.022, -2.844], [-4.015, 10.037, -2.844], [0.0, 2.007, -2.844], [0.0, 6.022, -2.844], [-4.015, 4.015, -1.422], [-4.015, 8.029, -1.422], [0.0, 0.0, -1.422], [0.0, 4.015, -1.422], [0.0, 8.029, -1.422], [-6.022, 4.015, 0.0], [2.007, 4.015, 0.0], [2.007, 8.029, 0.0], [-2.007, 4.015, 0.0], [-2.007, 8.029, 0.0], [-2.007, 10.037, 1.411], [-6.022, 6.022, 1.411], [2.007, 6.022, 1.411], [-2.007, 2.007, 1.411], [-2.007, 6.022, 1.411], [0.0, 10.037, 2.822], [-4.015, 6.022, 2.822], [-4.015, 10.037, 2.822], [0.0, 2.007, 2.822], [0.0, 6.022, 2.822], [-4.015, 4.015, 4.245], [-4.015, 8.029, 4.245], [0.0, 0.0, 4.245], [0.0, 4.015, 4.245], [0.0, 8.029, 4.245], [-6.031, 4.002, 5.677], [2.018, 4.019, 5.676], [1.996, 8.014, 5.686], [-2.007, 4.01, 5.654], [-1.994, 8.035, 5.686], [-2.097, 2.013, 7.058], [-1.918, 6.007, 7.057], [-6.022, 6.018, 7.062], [-2.043, 10.04, 7.112], [2.044, 6.009, 7.113], [-3.941, 6.012, 8.403], [-0.075, 2.0, 8.405], [0.066, 5.986, 8.554], [-0.067, 10.056, 8.553], [-4.014, 10.029, 8.603], [-3.991, 4.09, 9.908], [-0.021, 3.921, 9.911], [-3.956, 7.934, 9.913], [-0.056, 0.077, 9.915], [0.002, 8.02, 9.938], [-6.085, 4.753, 11.254], [-5.951, 7.272, 11.254], [-1.968, 7.822, 11.379], [1.971, 8.212, 11.38], [-2.012, 4.005, 11.488], [-1.457, 2.003, 13.321], [-2.542, 5.995, 13.326], [-1.396, 8.648, 13.833], [1.417, 7.381, 13.839], [-6.657, 4.682, 13.897], [-5.368, 7.336, 13.9], [-2.099, 10.634, 13.936], [2.126, 5.398, 13.938], [0.553, 2.61, 13.962], [-4.545, 5.39, 13.964], [3.422, 7.967, 13.968], [-3.397, 8.063, 13.974], [-4.0, 3.371, 14.012], [-0.652, 6.643, 14.01], [0.677, 9.386, 14.015], [0.021, 4.629, 14.025], [-4.0, 10.023, 14.042], [-1.992, 4.001, 14.176], [-4.001, 10.023, 16.038], [-1.324, 8.682, 16.074], [1.35, 7.351, 16.075], [-2.644, 6.01, 16.11], [-4.021, 3.33, 16.092], [-1.344, 1.992, 16.115], [-6.65, 4.668, 16.088], [-5.368, 7.348, 16.089], [0.031, 4.672, 16.096], [0.638, 2.628, 16.323], [-4.626, 5.376, 16.324], [-3.336, 7.993, 16.331], [3.363, 8.042, 16.332], [-0.676, 6.685, 16.345], [0.702, 9.352, 16.346], [2.04, 5.36, 16.34], [-2.013, 10.675, 16.341], [-1.995, 4.003, 16.378], [-2.66, 6.017, 18.135], [0.017, 4.674, 18.105], [-5.34, 7.351, 18.097], [-4.002, 3.335, 18.104], [-1.325, 1.992, 18.136], [-6.673, 4.672, 18.096], [-1.326, 8.686, 18.102], [1.356, 7.353, 18.102], [-3.999, 10.026, 18.09], [-0.648, 6.68, 19.379], [2.022, 5.34, 19.371], [-3.332, 8.019, 19.375], [-1.991, 4.003, 19.386], [0.69, 2.665, 19.372], [-4.673, 5.341, 19.372], [0.68, 9.354, 19.378], [3.364, 8.015, 19.375], [-1.99, 10.695, 19.37], [-2.659, 6.01, 21.119], [0.018, 4.674, 21.118], [-5.337, 7.35, 21.114], [-3.999, 3.333, 21.117], [-1.323, 1.996, 21.118], [-6.674, 4.671, 21.113], [-1.321, 8.686, 21.116], [1.353, 7.346, 21.117], [-3.999, 10.024, 21.11], [-0.654, 6.678, 21.427], [2.024, 5.34, 21.42], [-3.329, 8.016, 21.421], [-1.991, 4.002, 21.429], [0.685, 2.664, 21.419], [-4.667, 5.341, 21.418], [0.685, 9.353, 21.424], [3.361, 8.015, 21.419], [-1.992, 10.691, 21.416], [-2.661, 6.011, 23.472], [0.015, 4.674, 23.476], [-5.338, 7.349, 23.463], [-4.0, 3.334, 23.463], [-1.325, 1.995, 23.465], [-6.676, 4.672, 23.452], [-1.323, 8.686, 23.472], [1.352, 7.348, 23.473], [-4.001, 10.025, 23.462], [-0.654, 6.682, 23.784], [2.022, 5.342, 23.776], [-3.329, 8.02, 23.774], [-1.991, 4.005, 23.776], [0.684, 2.668, 23.767], [-4.668, 5.343, 23.766], [0.683, 9.356, 23.776], [3.36, 8.018, 23.767], [-1.992, 10.693, 23.768], [-2.652, 6.015, 25.52], [0.016, 4.677, 25.526], [-5.336, 7.357, 25.508], [-3.993, 3.331, 25.508], [-1.324, 2.004, 25.51], [-6.675, 4.674, 25.492], [-1.32, 8.686, 25.521], [1.35, 7.347, 25.521], [-3.998, 10.022, 25.509], [-0.652, 6.682, 26.818], [2.027, 5.342, 26.796], [-3.327, 8.024, 26.789], [-1.994, 4.004, 26.794], [0.686, 2.669, 26.76], [-4.66, 5.339, 26.731], [0.687, 9.357, 26.791], [3.36, 8.019, 26.74], [-1.988, 10.691, 26.769]]}, "structure_relaxed_in_r2scan": {"lattice_angstrom": [[4.015, 8.029, 0.0], [-8.029, 4.015, 0.0], [3.372, 0.653, 44.971]], "species": ["Nb", "Nb", "Nb", "Nb", "Nb", "Nb", "Nb", "Nb", "Nb", "N", "N", "N", "N", "N", "N", "N", "N", "N", "N", "N", "N", "N", "N", "Al", "Nb", "N", "Nb", "N", "N", "Nb", "N", "Nb", "Nb", "Nb", "Nb", "Nb", "As", "As", "As", "As", "As", "As", "Al", "Al", "Al", "Al", "Al", "As", "As", "As", "As", "As", "Ga", "Ga", "Ga", "Ga", "Ga", "As", "As", "As", "As", "As", "Al", "Al", "Al", "Al", "Al", "As", "As", "As", "As", "As", "Ga", "Ga", "Ga", "Ga", "Ga", "As", "As", "As", "As", "As", "Al", "Al", "Al", "Al", "Al", "As", "As", "As", "As", "As", "Ga", "Ga", "Ga", "Ga", "Ga", "As", "As", "As", "As", "As", "Al", "Al", "Al", "Al", "Al", "As", "As", "As", "As", "As", "Ga", "Ga", "Ga", "Ga", "Ga", "As", "As", "As", "As", "As", "Nb", "Nb", "Nb", "Nb", "Nb", "Nb", "N", "N", "N", "N", "N", "N", "Nb", "N", "N", "Nb", "Al", "N", "N", "N", "N", "N", "N", "N", "N", "N", "N", "Nb", "Nb", "Nb", "Nb", "Nb", "Nb", "Nb", "Nb", "Nb", "Cr", "Cr", "Cr", "Cr", "Cr", "Cr", "Cr", "Cr", "Cr", "Cr", "Cr", "Cr", "Cr", "Cr", "Cr", "Cr", "Cr", "Cr", "Nb", "Nb", "Nb", "Nb", "Nb", "Nb", "Nb", "Nb", "Nb", "N", "N", "N", "N", "N", "N", "N", "N", "N", "N", "N", "N", "N", "N", "N", "N", "N", "N", "Nb", "Nb", "Nb", "Nb", "Nb", "Nb", "Nb", "Nb", "Nb", "Cr", "Cr", "Cr", "Cr", "Cr", "Cr", "Cr", "Cr", "Cr", "Cr", "Cr", "Cr", "Cr", "Cr", "Cr", "Cr", "Cr", "Cr"], "cartesian_positions_angstrom": [[1.998, 8.02, -16.572], [-4.705, 8.057, -16.545], [-0.646, 2.664, -16.55], [-0.685, 9.346, -16.55], [-1.967, 6.696, -16.521], [0.62, 5.396, -16.518], [-3.359, 10.761, -16.531], [-6.068, 5.334, -16.51], [-3.369, 4.045, -16.475], [-2.689, 2.034, -16.366], [-0.034, 0.681, -16.328], [0.001, 7.391, -16.313], [1.338, 3.37, -16.285], [-4.033, 6.074, -16.198], [-2.705, 8.713, -16.305], [-5.354, 3.326, -16.269], [-1.353, 4.658, -16.253], [2.666, 6.021, -16.269], [2.013, 7.978, -14.399], [0.67, 5.428, -14.258], [-0.644, 2.641, -14.273], [-3.44, 10.718, -14.252], [-0.663, 9.373, -14.254], [2.641, 6.067, -14.224], [-4.022, 6.061, -14.087], [-1.929, 6.685, -14.252], [-2.669, 1.973, -14.176], [-6.114, 5.354, -14.213], [-4.721, 8.164, -14.175], [1.345, 3.321, -14.059], [-3.376, 4.0, -14.134], [-2.645, 8.646, -14.11], [-1.365, 4.731, -13.955], [-5.45, 3.413, -13.991], [0.002, 7.415, -13.574], [-0.056, 0.619, -13.542], [2.018, 6.818, -11.861], [-1.975, 1.149, -11.786], [-1.861, 8.042, -11.56], [-6.198, 3.986, -11.516], [1.226, 3.797, -11.335], [-1.249, 4.233, -11.29], [-2.014, 10.014, -10.128], [-6.145, 5.877, -9.987], [-1.898, 6.194, -9.986], [1.935, 5.68, -9.787], [-1.934, 2.361, -9.749], [-4.019, 6.021, -8.659], [-3.981, 9.951, -8.571], [-4.06, 2.081, -8.572], [-0.017, 6.083, -8.406], [0.025, 1.955, -8.39], [-3.992, 7.978, -7.132], [-4.045, 4.062, -7.136], [0.029, 8.117, -7.074], [-4.039, 11.95, -7.076], [0.001, 4.024, -7.024], [-6.027, 4.011, -5.678], [2.042, 4.014, -5.668], [2.01, 8.029, -5.648], [-2.046, 4.016, -5.673], [-2.002, 8.031, -5.679], [-2.007, 10.037, -4.256], [-6.022, 6.022, -4.256], [2.007, 6.022, -4.256], [-2.007, 2.007, -4.256], [-2.007, 6.022, -4.256], [0.0, 10.037, -2.844], [-4.015, 6.022, -2.844], [-4.015, 10.037, -2.844], [0.0, 2.007, -2.844], [0.0, 6.022, -2.844], [-4.015, 4.015, -1.422], [-4.015, 8.029, -1.422], [0.0, 0.0, -1.422], [0.0, 4.015, -1.422], [0.0, 8.029, -1.422], [-6.022, 4.015, 0.0], [2.007, 4.015, 0.0], [2.007, 8.029, 0.0], [-2.007, 4.015, 0.0], [-2.007, 8.029, 0.0], [-2.007, 10.037, 1.411], [-6.022, 6.022, 1.411], [2.007, 6.022, 1.411], [-2.007, 2.007, 1.411], [-2.007, 6.022, 1.411], [0.0, 10.037, 2.822], [-4.015, 6.022, 2.822], [-4.015, 10.037, 2.822], [0.0, 2.007, 2.822], [0.0, 6.022, 2.822], [-4.015, 4.015, 4.245], [-4.015, 8.029, 4.245], [0.0, 0.0, 4.245], [0.0, 4.015, 4.245], [0.0, 8.029, 4.245], [-6.031, 4.004, 5.668], [2.017, 4.023, 5.668], [2.0, 8.02, 5.671], [-2.007, 4.013, 5.646], [-2.0, 8.036, 5.671], [-2.09, 2.015, 7.06], [-1.922, 6.012, 7.06], [-6.02, 6.02, 7.068], [-2.041, 10.038, 7.106], [2.044, 6.018, 7.107], [-3.942, 6.014, 8.406], [-0.069, 2.011, 8.405], [0.067, 5.998, 8.532], [-0.064, 10.057, 8.532], [-4.012, 10.034, 8.592], [-3.976, 4.08, 9.922], [-0.035, 3.944, 9.921], [-3.963, 7.937, 9.924], [-0.045, 0.088, 9.921], [0.003, 8.027, 9.942], [-6.066, 4.767, 11.234], [-5.974, 7.273, 11.236], [-1.974, 7.859, 11.364], [1.982, 8.19, 11.362], [-2.005, 4.009, 11.467], [-1.412, 2.024, 13.345], [-2.584, 5.99, 13.347], [-1.351, 8.65, 13.814], [1.371, 7.395, 13.812], [-6.65, 4.695, 13.913], [-5.374, 7.334, 13.914], [-2.103, 10.642, 13.984], [2.124, 5.402, 13.985], [0.546, 2.6, 14.007], [-4.542, 5.412, 14.006], [3.415, 7.963, 13.957], [-3.395, 8.079, 13.96], [-3.991, 3.383, 13.904], [-0.69, 6.632, 14.011], [0.711, 9.41, 14.013], [-0.001, 4.63, 13.906], [-4.004, 10.028, 14.03], [-1.996, 4.007, 14.147], [-4.003, 10.028, 15.999], [-1.288, 8.705, 16.078], [1.308, 7.338, 16.078], [-2.649, 6.012, 16.045], [-4.049, 3.321, 16.052], [-1.345, 2.003, 16.047], [-6.637, 4.68, 16.092], [-5.386, 7.348, 16.091], [0.055, 4.69, 16.053], [0.606, 2.634, 16.308], [-4.599, 5.377, 16.307], [-3.325, 7.999, 16.261], [3.345, 8.042, 16.26], [-0.71, 6.673, 16.321], [0.733, 9.368, 16.322], [2.057, 5.372, 16.321], [-2.036, 10.673, 16.321], [-1.998, 4.008, 16.309], [-2.664, 6.019, 18.094], [0.015, 4.676, 18.073], [-5.349, 7.35, 18.067], [-4.008, 3.338, 18.072], [-1.328, 1.994, 18.094], [-6.674, 4.678, 18.067], [-1.324, 8.691, 18.076], [1.346, 7.352, 18.076], [-4.003, 10.029, 18.063], [-0.657, 6.681, 19.317], [2.021, 5.344, 19.311], [-3.334, 8.025, 19.307], [-1.996, 4.008, 19.319], [0.679, 2.668, 19.312], [-4.67, 5.345, 19.31], [0.68, 9.362, 19.316], [3.355, 8.016, 19.305], [-1.998, 10.699, 19.309], [-2.662, 6.018, 21.07], [0.012, 4.677, 21.061], [-5.342, 7.348, 21.058], [-4.005, 3.336, 21.059], [-1.324, 1.997, 21.066], [-6.681, 4.68, 21.059], [-1.325, 8.685, 21.063], [1.345, 7.355, 21.064], [-4.001, 10.028, 21.058], [-0.655, 6.68, 21.361], [2.02, 5.345, 21.352], [-3.336, 8.024, 21.35], [-1.997, 4.007, 21.357], [0.68, 2.673, 21.352], [-4.67, 5.343, 21.349], [0.68, 9.363, 21.357], [3.357, 8.017, 21.346], [-1.995, 10.697, 21.35], [-2.662, 6.016, 23.401], [0.01, 4.678, 23.4], [-5.339, 7.35, 23.384], [-4.002, 3.34, 23.386], [-1.324, 1.997, 23.388], [-6.682, 4.677, 23.374], [-1.327, 8.686, 23.394], [1.35, 7.354, 23.398], [-4.003, 10.03, 23.387], [-0.654, 6.682, 23.697], [2.019, 5.341, 23.684], [-3.337, 8.027, 23.687], [-1.994, 4.003, 23.686], [0.684, 2.673, 23.68], [-4.673, 5.343, 23.676], [0.678, 9.365, 23.687], [3.358, 8.02, 23.678], [-1.992, 10.696, 23.678], [-2.659, 6.015, 25.439], [0.012, 4.68, 25.446], [-5.337, 7.358, 25.425], [-4.002, 3.339, 25.428], [-1.329, 2.002, 25.427], [-6.678, 4.674, 25.411], [-1.325, 8.683, 25.437], [1.348, 7.349, 25.438], [-4.002, 10.029, 25.43], [-0.657, 6.685, 26.712], [2.014, 5.342, 26.68], [-3.323, 8.024, 26.677], [-1.991, 4.011, 26.678], [0.68, 2.68, 26.65], [-4.669, 5.348, 26.63], [0.678, 9.355, 26.674], [3.358, 8.022, 26.634], [-1.994, 10.692, 26.661]]}}], "notes_on_the_results": {"notes": ["in cell 1 the two interfaces together are rich in the semiconductor's anions, as the search could choose among a face's endings and add atoms; a real contact with fewer to draw on could have another barrier", "the chemical potentials given are in the middle of the range that the two crystals allow; the search could add or remove atoms at those, as if from a reservoir, and the interface energy includes what that gained; had the two crystals been their only source, with pure elements left over, the same cells would give about 2.5 J/m², or less if those elements reacted in turn"]}, "run_times": ["structure search with the learned potential PET-MAD, 3 runs (196 to 230 atoms): 1,060 to 1,190 s each on 16 vCPUs (AMD EPYC).", "r²SCAN relaxation in our DFT code (230 atoms): 772 s on 16 vCPUs (AMD EPYC).", "r²SCAN single point in our DFT code (230 atoms): 724 s on 60 vCPUs (AMD EPYC)."]}